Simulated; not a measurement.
{"formula": "Fr2NaSbBr6", "space_group": "Fm-3m", "property": "relaxed structure and formation energy", "method": {"name": "r²SCAN+rVV10", "program": "dft", "known_error": "On compounds with a large volume per atom in our tests, it missed measured formation enthalpies by 0.06 eV per atom and volumes by 1.7% on average."}, "notes": ["A learned potential took the relaxation's first steps, and DFT finished it. No distortion of lower symmetry was looked for, except any that an order of spins or orbitals brings, so the crystal may be unstable against one.", "The values with spin–orbit coupling rest on a further run, with no atom moved. All the others leave it out.", "The hull is built from a list of measured and predicted phases of these elements, in the same method. Most of those were relaxed by a learned potential and then loosely by DFT, which in a few left the potential's cell as it was.", "Our list of phases has no other structure of this formula, so none was compared.", "Nearly all the compounds of Fr from which the hull is built are copies of like elements' compounds, so a missing competing phase is likelier than usual.", "Francium has no stable isotope, so this crystal is radioactive.", "The gap of a halide in r²SCAN+rVV10 is typically 25 to 35% too narrow, by our tests."], "values": {"formation_energy_eV_per_atom": -1.481, "energy_above_hull_meV_per_atom": 10, "band_gap_eV": 2.75, "gap_is_direct": false, "least_direct_gap_eV": 2.98, "density_g_per_cm3": 4.94, "volume_Å3_per_atom": 35.95, "magnetic_order": "none", "formation_energy_with_spin_orbit_eV_per_atom": -1.474, "band_gap_with_spin_orbit_eV": 2.67, "least_direct_gap_with_spin_orbit_eV": 2.89, "dimensions_of_bonding": 3, "is_polar": false, "nearest_neighbours_Å": {"Sb–Br": 2.79, "Na–Br": 2.86, "Fr–Br": 3.99}, "neighbours": {"Fr": "12 Br at 3.99 Å [FrBr₁₂ cuboctahedron]", "Na": "6 Br at 2.86 Å [NaBr₆ octahedron]", "Sb": "6 Br at 2.79 Å [SbBr₆ octahedron]", "Br": "1 Sb at 2.79 Å, 1 Na at 2.86 Å and 4 Fr at 3.99 Å"}, "lowest_mixture_of_other_formulas": [{"formula": "Fr3Sb2Br9", "space_group": "P-3m1", "share_of_atoms": 0.7, "formation_energy_eV_per_atom": -1.33, "structure_is_by_analogy": true}, {"formula": "NaBr", "space_group": "Fm-3m", "share_of_atoms": 0.2, "formation_energy_eV_per_atom": -1.8, "structure_is_from": "the Materials Project"}, {"formula": "FrBr", "space_group": "Pm-3m", "share_of_atoms": 0.1, "formation_energy_eV_per_atom": -1.992, "structure_is_by_analogy": true}], "energy_above_that_mixture_meV_per_atom": 10}, "structure": {"cell": {"a": 11.287}, "sites": [["Fr", "8c", 0.25, 0.25, 0.25], ["Na", "4a", 0, 0, 0], ["Sb", "4b", 0.5, 0.5, 0.5], ["Br", "24e", 0.2531, 0, 0]], "relaxed_in": "r²SCAN+rVV10", "before_relaxation": {"source": "a guess, made by putting other elements into another crystal's structure, with its cell estimated from like compounds, by learned potentials and a fit to DFT's volumes", "space_group": "Fm-3m", "cell": {"a": 11.476}, "sites": [["Fr", "8c", 0.25, 0.25, 0.25], ["Na", "4a", 0, 0, 0], ["Sb", "4b", 0.5, 0.5, 0.5], ["Br", "24e", 0.2538, 0, 0]]}}, "notes_on_the_results": {"notes": ["Through its 6 Br, Na shares corners with 6 Sb. Through its 6 Br, Sb shares corners with 6 Na. That count leaves out Fr.", "The formation energy is relative to bcc Fr (a calculated form, as the solid has never been made), bcc Na, rhombohedral Sb and solid Br₂.", "The relaxed crystal is itself among the listed phases, one built by analogy with a form of Cs₂NaSbBr₆.", "No moments survive from a start with parallel spins.", "The band gap is indirect, from W to L. The least direct gap lies at L."]}, "run_times": {"relaxation_and_ground_state": ["The learned potential PET-MAD, first guess at the structure, which DFT may not use (10 atoms): 12 s on 4 vCPUs (AMD EPYC).", "r²SCAN+rVV10 single point, 2 runs (10 atoms): 18 s (16 k-points) and 44 s (3×3×3 k-mesh, spin-polarised) on 4 vCPUs (Intel Xeon).", "r²SCAN+rVV10 relaxation (10 atoms, 3×3×3 k-mesh, 5 steps): 77 s on 4 vCPUs (Intel Xeon).", "r²SCAN+rVV10 relaxation (10 atoms, 5×5×5 k-mesh, 2 steps): 23 s on 16 vCPUs (Intel Xeon).", "r²SCAN+rVV10 single point with band energies, 2 runs (10 atoms, 3×3×3 k-mesh): 27 s (bands at 13 k-points) and 49 s (bands at 22 k-points) on 4 vCPUs (Intel Xeon).", "r²SCAN+rVV10+SOC single point with band energies (10 atoms, 16 k-points, bands at 10 k-points): 67 s on 16 vCPUs (Intel Xeon).", "Together these used 39 vCPU-minutes."]}}